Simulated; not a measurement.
{"material": "amorphous SiO₂/largely crystalline HfO₂ with an oxide layer of 50% Ca and 50% Mg, at 10.9×10¹⁴ cations/cm²", "family": "thinner and thicker dipole layers between amorphous silica and largely crystalline hafnia", "design": {"dopant": "Ca", "codopant": "Mg", "share": 50, "cations": 12}, "added_cations_1e14_per_cm2": {"Ca": 5.44, "Mg": 5.44}, "method": "Learned potentials made this structure. NEP89 quenched the two films, and PET-MAD relaxed them, and then, with every mass set to 25 u, melted the middle of the stack at 5000 K, held it at 3200 K for 4.5 ps, cooled it to 1400 K in 9 ps and then to 100 K, and relaxed it. r²SCAN at 500 eV (PAW, Γ point, dipole correction) then relaxed it for up to 12 steps, towards 0.12 eV/Å. Atoms tagged 0 stayed where the potentials put them, and those tagged 2 moved as one body. The undoped stacks' and crystalline oxides' values were calculated beforehand in the DFT code, with the same PAW files. A threshold shift is the vacuum step of a blank, which is the same stack with a layer of HfO₂, less this stack's. The blank's layer has as many cations as this one. What HSE06 adds to the blank is taken from a blank with eight. No cell was tested for whether bonds still join the silica to the hafnia.", "check_against_measurements": "At this dose the method failed its check. With La, Al and Y, mean shifts from the blank were 0.37 V off, where predicting no shift gives 0.29, though the three came out in the measured order. From the stack with no layer, which wasn't the check's zero, they were 0.20 V off. The measured values were interpolated or scaled from other doses, and the other elements and quantities are unchecked at this one. No measured shift was compared for Ca. Measured with Mg alone, in other stacks: −0.2 V (Ritzenthaler et al., ICICDT 2015) and −0.5 V (Sato et al., VLSI Symposium 2008), both at unknown doses.", "limits": "There is no silicon channel, gate metal or fixed charge, and the layer was put at the interface by hand. The potentials have no explicit long-range electrostatics. PET-MAD's energies favour large dipoles more than r²SCAN's do, so it probably exaggerates differences between layers. The slab's free faces can set its gap. The melt's height is fixed by an assumed volume for each oxide, which the added thickness mostly repeats.", "note": "This is one small glass. Its step scatters from glass to glass by 0.6 to 1.2 V, depending on the layer, so only the mean of many is a prediction. A state's shares are as the DFT code divides it among the atoms, and another division would give other shares.", "zero_of_the_shifts": "The blank only adds HfO₂ to HfO₂, which should shift nothing, yet its vacuum step lies 0.41 ± 0.05 V from that of the stack with no layer, for an unknown cause. So the zero of these shifts is unsure by about that much, and those from the blank were mostly more negative than the measured ones.", "threshold_shift_of_all_cells_V": {"mean": -1.0, "standard_error": 0.08, "cells": 127, "mean_from_the_stack_with_no_layer": -0.579}, "r2SCAN": {"vacuum_step_hafnia_less_silica_eV": -1.948, "slab_gap_eV": 3.318, "highest_filled_state_shares": {"O": 0.94, "Si": 0.04, "Hf": 0.01, "Ca": 0.0, "Mg": 0.01}, "lowest_empty_state_shares": {"O": 0.4, "Si": 0.0, "Hf": 0.6, "Ca": 0.0, "Mg": 0.0}, "threshold_shift_V": -0.123, "largest_force_left_eV_per_angstrom": 0.107, "dopants": {"Ca": {"effective_coordination_number": 4.8, "oxygen_bond_angstrom": 2.341, "share_of_its_oxygens_on_Si": 0.54, "share_of_its_oxygens_on_Hf": 0.42}, "Mg": {"effective_coordination_number": 4.06, "oxygen_bond_angstrom": 2.01, "share_of_its_oxygens_on_Si": 0.5, "share_of_its_oxygens_on_Hf": 0.41}}, "Si_O_Si_bridges": 42, "oxygens_on_one_Si": 12, "O_O_bonds": 0}, "structure_from_the_learned_potentials": {"cell_angstrom": [10.5, 10.5, 29.0], "elements": "O O O Si O O Si Si O O O O O O Si O O Si Si O O O Si O O Si Si Si Si O O O Si Si O O O O O O O O O Si O Si O O O O O O Si Si Si O Si O Si O Si O O Si O Si Si O O O O O O O Hf Hf O O O Hf O O O Hf O Hf Hf O O O O Hf O Hf O O Hf O Hf O Hf O O Hf O Hf O O O O O O Hf O O O O Hf Hf Hf O O O O O Hf O Hf O O O Hf Hf Hf O O Hf O Hf O O O O O O Ca Mg O Ca O Ca O O Mg Mg O Ca Mg Mg O Ca O O Ca O O O Mg", "tags": "010101000100110001111001111100000010100001110011001100111000000011110011212111122111122221111111211112222122122221112211222111121211211221221121111111111111111111111111", "positions_angstrom": [[1.491, 1.993, 8.725], [2.528, 3.67, 10.564], [9.067, 2.102, 5.219], [5.242, 8.345, 11.752], [9.126, 8.83, 7.377], [10.314, 2.462, 13.544], [10.117, 4.784, 8.101], [3.852, 3.66, 6.388], [1.049, 8.034, 7.444], [4.945, 8.607, 10.17], [8.272, 7.332, 5.376], [5.706, 0.946, 7.946], [7.519, 2.205, 9.563], [0.201, 10.277, 8.468], [5.2, 6.271, 7.003], [8.322, 10.027, 5.182], [3.523, 3.583, 7.948], [0.711, 0.776, 9.593], [0.615, 3.804, 13.818], [3.453, 1.629, 12.384], [9.064, 9.391, 11.83], [2.605, 4.09, 5.476], [10.39, 8.672, 8.379], [1.481, 10.189, 10.626], [0.437, 4.772, 12.4], [8.569, 2.161, 10.8], [7.736, 10.09, 11.425], [9.744, 4.859, 11.255], [1.323, 4.971, 5.85], [8.034, 4.657, 5.573], [4.728, 7.453, 5.997], [4.507, 6.543, 8.45], [7.152, 0.854, 8.697], [3.943, 8.838, 6.293], [2.576, 7.704, 10.07], [4.949, 4.838, 6.298], [10.24, 4.722, 9.701], [9.481, 3.463, 7.397], [6.614, 1.457, 5.5], [8.233, 0.871, 7.478], [0.058, 4.29, 5.111], [7.367, 10.183, 9.812], [4.667, 3.915, 12.015], [3.896, 7.921, 9.133], [1.112, 4.947, 7.478], [1.286, 8.006, 5.831], [10.009, 1.558, 10.367], [4.057, 1.99, 9.883], [4.82, 10.1, 5.866], [6.773, 6.34, 7.264], [8.671, 3.618, 11.487], [10.496, 8.049, 9.838], [9.26, 3.594, 5.78], [5.319, 1.043, 6.356], [2.831, 2.82, 9.162], [4.04, 8.869, 12.779], [3.779, 2.761, 11.316], [9.29, 6.03, 7.461], [9.034, 8.709, 5.752], [0.013, 8.662, 5.103], [8.076, 6.075, 6.38], [2.578, 8.879, 5.442], [1.52, 6.485, 5.353], [8.101, 0.973, 5.855], [5.415, 6.81, 12.087], [3.925, 8.198, 14.347], [1.3, 8.518, 10.777], [1.061, 7.883, 12.212], [3.565, 8.89, 7.872], [4.25, 2.17, 5.96], [6.483, 9.351, 12.204], [7.874, 1.196, 11.958], [6.814, 5.361, 23.191], [9.266, 2.306, 18.61], [4.102, 5.598, 23.291], [3.934, 8.429, 19.491], [10.385, 4.546, 15.18], [3.24, 9.391, 21.167], [5.984, 5.955, 16.501], [4.218, 1.695, 23.33], [8.126, 0.246, 23.333], [5.118, 6.811, 19.139], [7.674, 3.935, 20.159], [9.171, 8.985, 19.46], [2.252, 0.895, 19.86], [6.883, 7.288, 22.504], [1.32, 3.554, 21.722], [5.18, 7.311, 23.724], [10.4, 3.478, 23.31], [5.116, 9.121, 18.033], [2.394, 8.459, 18.312], [6.554, 3.888, 16.364], [0.452, 7.362, 16.757], [0.422, 1.217, 18.939], [8.131, 1.346, 21.022], [3.606, 6.616, 14.418], [9.476, 9.068, 23.126], [2.967, 5.544, 17.761], [4.011, 1.858, 19.635], [0.074, 4.969, 18.414], [7.298, 1.999, 19.265], [7.942, 8.046, 23.897], [8.229, 6.171, 21.36], [9.092, 5.098, 22.884], [5.609, 1.944, 21.897], [10.032, 3.51, 16.91], [2.632, 2.104, 22.248], [4.812, 5.385, 21.476], [0.081, 10.126, 20.181], [2.248, 5.01, 22.728], [2.897, 10.487, 23.49], [8.401, 9.002, 21.415], [6.304, 3.866, 21.742], [2.218, 3.891, 14.099], [2.592, 6.629, 20.263], [8.264, 4.636, 17.356], [10.175, 6.758, 23.37], [4.091, 8.925, 22.96], [3.931, 5.151, 19.515], [6.38, 7.652, 17.501], [4.549, 3.645, 23.805], [5.41, 0.006, 23.45], [7.937, 3.285, 22.789], [7.866, 10.397, 18.751], [10.366, 7.256, 19.758], [8.907, 5.52, 19.477], [2.661, 3.66, 20.103], [9.303, 1.79, 22.667], [5.302, 3.519, 19.595], [0.124, 0.34, 23.278], [9.181, 1.995, 15.95], [8.313, 0.363, 16.744], [6.746, 0.105, 21.824], [1.303, 6.655, 18.343], [3.554, 1.201, 15.108], [2.795, 7.338, 23.186], [1.605, 0.208, 21.757], [4.551, 3.746, 16.115], [1.212, 6.815, 21.979], [5.717, 8.759, 21.557], [0.221, 1.946, 21.106], [10.447, 5.061, 21.24], [0.754, 8.784, 22.093], [7.964, 7.212, 18.76], [6.997, 3.579, 14.512], [5.062, 0.22, 16.356], [7.176, 8.87, 14.441], [7.452, 0.302, 14.917], [9.142, 6.549, 15.79], [5.3, 8.577, 15.161], [4.471, 2.9, 13.998], [6.809, 1.941, 17.258], [5.713, 0.751, 19.89], [3.003, 0.183, 13.539], [3.975, 5.61, 16.044], [7.782, 8.727, 16.505], [2.879, 5.625, 12.378], [8.461, 1.936, 14.044], [2.935, 2.502, 16.415], [1.18, 2.379, 17.38], [7.048, 5.518, 12.768], [3.912, 1.57, 17.809], [10.183, 10.275, 17.612], [1.411, 9.32, 16.495], [8.254, 7.278, 13.952], [2.69, 9.13, 14.795], [8.86, 6.139, 11.513], [9.557, 7.682, 12.468]]}, "structure_after_r2SCAN": {"cell_angstrom": [10.5, 10.5, 29.0], "elements": "O O O Si O O Si Si O O O O O O Si O O Si Si O O O Si O O Si Si Si Si O O O Si Si O O O O O O O O O Si O Si O O O O O O Si Si Si O Si O Si O Si O O Si O Si Si O O O O O O O Hf Hf O O O Hf O O O Hf O Hf Hf O O O O Hf O Hf O O Hf O Hf O Hf O O Hf O Hf O O O O O O Hf O O O O Hf Hf Hf O O O O O Hf O Hf O O O Hf Hf Hf O O Hf O Hf O O O O O O Ca Mg O Ca O Ca O O Mg Mg O Ca Mg Mg O Ca O O Ca O O O Mg", "tags": "010101000100110001111001111100000010100001110011001100111000000011110011212111122111122221111111211112222122122221112211222111121211211221221121111111111111111111111111", "positions_angstrom": [[1.491, 1.993, 8.725], [2.542, 3.704, 10.529], [9.067, 2.102, 5.219], [5.193, 8.393, 11.695], [9.126, 8.83, 7.377], [10.29, 2.484, 13.462], [10.117, 4.784, 8.101], [3.852, 3.66, 6.388], [1.049, 8.034, 7.444], [4.934, 8.662, 10.117], [8.272, 7.332, 5.376], [5.706, 0.946, 7.946], [7.507, 2.212, 9.546], [0.209, 10.274, 8.47], [5.2, 6.271, 7.003], [8.322, 10.027, 5.182], [3.523, 3.583, 7.948], [0.711, 0.776, 9.594], [0.555, 3.85, 13.738], [3.428, 1.682, 12.32], [9.054, 9.398, 11.852], [2.605, 4.09, 5.476], [10.39, 8.672, 8.379], [1.47, 10.182, 10.639], [0.346, 4.833, 12.351], [8.562, 2.158, 10.773], [7.731, 10.084, 11.411], [9.665, 4.876, 11.208], [1.323, 4.971, 5.85], [8.034, 4.657, 5.573], [4.728, 7.453, 5.997], [4.507, 6.543, 8.45], [7.152, 0.854, 8.697], [3.943, 8.838, 6.293], [2.579, 7.696, 10.071], [4.949, 4.838, 6.298], [10.229, 4.713, 9.692], [9.481, 3.463, 7.397], [6.614, 1.457, 5.5], [8.233, 0.871, 7.478], [0.058, 4.29, 5.111], [7.384, 10.177, 9.798], [4.705, 3.946, 11.954], [3.892, 7.921, 9.119], [1.112, 4.947, 7.478], [1.286, 8.006, 5.831], [10.005, 1.563, 10.356], [4.061, 2.005, 9.852], [4.82, 10.1, 5.866], [6.773, 6.34, 7.264], [8.628, 3.615, 11.46], [10.492, 8.042, 9.833], [9.26, 3.594, 5.78], [5.319, 1.043, 6.356], [2.822, 2.825, 9.146], [3.985, 8.943, 12.693], [3.801, 2.806, 11.266], [9.29, 6.03, 7.461], [9.034, 8.709, 5.752], [0.013, 8.662, 5.103], [8.076, 6.075, 6.38], [2.578, 8.879, 5.442], [1.52, 6.485, 5.353], [8.101, 0.973, 5.855], [5.312, 6.853, 12.02], [3.825, 8.241, 14.244], [1.293, 8.504, 10.77], [1.033, 7.833, 12.183], [3.565, 8.89, 7.872], [4.25, 2.17, 5.96], [6.457, 9.356, 12.165], [7.853, 1.194, 11.919], [6.609, 5.382, 23.012], [9.09, 2.332, 18.455], [3.897, 5.62, 23.112], [3.766, 8.452, 19.324], [10.302, 4.574, 15.08], [3.043, 9.425, 20.99], [5.845, 5.982, 16.339], [4.014, 1.717, 23.151], [7.921, 0.268, 23.154], [4.929, 6.822, 18.943], [7.485, 3.954, 19.989], [8.988, 8.998, 19.27], [2.057, 0.925, 19.695], [6.679, 7.31, 22.325], [1.115, 3.576, 21.543], [4.976, 7.332, 23.545], [10.195, 3.5, 23.131], [4.954, 9.153, 17.894], [2.237, 8.482, 18.137], [6.42, 3.934, 16.228], [0.262, 7.415, 16.626], [0.237, 1.234, 18.788], [7.934, 1.371, 20.851], [3.489, 6.666, 14.287], [9.272, 9.09, 22.947], [2.773, 5.56, 17.588], [3.825, 1.882, 19.508], [-0.087, 5.002, 18.267], [7.115, 2.006, 19.093], [7.738, 8.068, 23.718], [8.024, 6.192, 21.181], [8.887, 5.119, 22.706], [5.404, 1.966, 21.718], [9.898, 3.534, 16.785], [2.428, 2.126, 22.07], [4.607, 5.407, 21.297], [-0.125, 10.147, 20.018], [2.043, 5.032, 22.549], [2.692, 10.509, 23.311], [8.196, 9.023, 21.236], [6.099, 3.888, 21.564], [2.158, 3.969, 13.999], [2.402, 6.641, 20.088], [8.113, 4.658, 17.216], [9.97, 6.779, 23.191], [3.887, 8.946, 22.781], [3.734, 5.164, 19.34], [6.2, 7.679, 17.338], [4.344, 3.667, 23.626], [5.205, 0.027, 23.272], [7.732, 3.307, 22.61], [7.696, 10.436, 18.585], [10.196, 7.285, 19.618], [8.725, 5.535, 19.32], [2.461, 3.678, 19.933], [9.098, 1.811, 22.488], [5.108, 3.544, 19.443], [-0.081, 0.362, 23.099], [9.043, 2.033, 15.811], [8.171, 0.398, 16.587], [6.541, 0.127, 21.646], [1.126, 6.688, 18.191], [3.419, 1.24, 15.0], [2.59, 7.36, 23.007], [1.401, 0.23, 21.578], [4.426, 3.768, 16.028], [1.007, 6.837, 21.8], [5.512, 8.781, 21.378], [0.016, 1.972, 20.928], [10.236, 5.077, 21.057], [0.549, 8.806, 21.914], [7.788, 7.224, 18.587], [6.878, 3.631, 14.383], [4.912, 0.255, 16.25], [7.081, 8.864, 14.328], [7.364, 0.311, 14.752], [8.963, 6.551, 15.714], [5.194, 8.591, 15.073], [4.397, 2.929, 13.933], [6.646, 1.966, 17.084], [5.529, 0.748, 19.731], [2.914, 0.22, 13.418], [3.816, 5.623, 15.894], [7.639, 8.746, 16.381], [2.79, 5.679, 12.277], [8.393, 1.976, 13.922], [2.784, 2.535, 16.3], [1.021, 2.395, 17.246], [6.908, 5.482, 12.626], [3.756, 1.596, 17.691], [10.016, 10.289, 17.457], [1.239, 9.35, 16.331], [8.146, 7.258, 13.847], [2.597, 9.18, 14.687], [8.749, 6.143, 11.403], [9.487, 7.638, 12.407]]}, "run_times": ["melt and quench of 2 cells with the learned potential PET-MAD, 64 runs (168 atoms): 3,122 to 6,261 s each on 4 vCPUs (AMD EPYC, Intel Xeon).", "r²SCAN relaxation, 127 runs (168 atoms): 114 to 1,164 s each on 16 vCPUs (AMD EPYC, Intel Xeon).", "HSE06 single point, 4 runs (168 atoms): 612 to 856 s each on 16 vCPUs (AMD EPYC, Intel Xeon)."]}